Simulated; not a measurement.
{"formula": "CdTe", "space_group": "F-43m", "property": "a dopant's or impurity's charge states, levels and formation energy", "of": {"defect": "interstitial F"}, "series": ["Guests between the atoms in CdTe (F-43m)", "F between the atoms in different crystals"], "results": {"r²SCAN+rVV10": {"method": {"name": "r²SCAN+rVV10 supercell at one k-point, searched from several starting structures in PBEsol, corrected for its size, and set against HSE06's band edges, with the energies of the states that are stable or nearly so from a larger supercell of 128 atoms at four k-points", "program": "VASP 6.6.1 for the supercells and the alignment of the band edges, and our DFT code for the host's permittivities, gap in HSE06 and competing phases, with our own scripts for the search, the relaxations and the size correction", "known_error": "As it's run here, against 10 measured levels of interstitials (all in Si or Ge), this method was 0.08 eV off on average, or 7% of the gap (18% at worst), where guessing mid-gap is 27% off. Any that it didn't find in the gap (2) count as at its edge. That passed our mark. The tests of the method as it's run here weren't blind: the calculation, and our rules for which values count, were refined after results on those cases had been seen, though nothing was fitted to them. Formation energies were checked only for 8 interstitial 3d metals in Si, and were 0.43 eV (16%) from measured ones on average, and mostly too low.", "formation_energies": "They are VASP's, all raised by 0.01 eV, which is our DFT code's difference from it on single points at a charge of −1, each with its own elements. That is because VASP's PAW files here are lighter."}, "values": {"host_band_gap_in_HSE06_eV": 1.57, "stable_charges": [1, -1], "further_charges_may_be_stable": true, "transition_levels": [{"charges": "+1/-1", "above_valence_band_eV": 0.14, "below_conduction_band_eV": 1.44}], "formation_energy_with_fermi_level_at_valence_band_top_eV": {"+1": 1.21, "-1": 1.49}, "formation_energy_with_fermi_level_in_mid_gap_eV": 0.7, "growth_for_these_energies": {"favours_the_defect": "most", "chemical_potentials_from_elements_at_0_K_eV": {"F": -3.29}, "in_equilibrium_with": ["elemental Te", "solid CdF₂ from the Materials Project"]}}, "bader_charges": {"method": "Bader's partition of r²SCAN+rVV10's density in our DFT code, on VASP's structures and spins, in units of e. They are usually much smaller than formal charges.", "by_the_cell's_charge": {"+1": {"guest": -0.74, "nearest_neighbours": [{"element": "Cd", "count": 1, "mean_charge": 0.74, "in_the_perfect_crystal": 0.61}, {"element": "Te", "count": 1, "mean_charge": 0.17, "in_the_perfect_crystal": -0.61}]}, "−1": {"guest": -0.83, "nearest_neighbours": [{"element": "Cd", "count": 4, "mean_charge": 0.73, "in_the_perfect_crystal": 0.61}]}}}, "second_code": {"method": "Our DFT code repeated the stable states in r²SCAN+rVV10 as single points on VASP's structures and spins, with its own PAW files and its own energies of the elements. It then searched each for a lower electronic state, with the spin free and the atoms held. The structures, the band edges, any change in a larger supercell and any hydrogen-like estimate are taken from the first calculation, so those aren't checked.", "levels_above_valence_band": {"(+1/−1)": {"VASP_eV": 0.14, "dft_eV": 0.14, "difference_as_percent_of_the_gap": 0.1}}, "formation_energy_from_the_elements_in_mid_gap": {"VASP_eV": -2.6, "dft_eV": -2.59, "difference_as_percent": 0.6}, "search_by_charge": {"+1": "It found no state more than 0.05 eV lower.", "−1": "It found no state more than 0.05 eV lower."}}}, "HSE06": {"method": {"name": "HSE06 supercell at one k-point, with the atoms relaxed from where r²SCAN+rVV10 left them after a search in PBEsol, and corrected for its size, with r²SCAN+rVV10's changes of energy in a larger supercell of 128 atoms at four k-points", "program": "Our DFT code, after the semilocal runs in VASP 6.6.1, with our own scripts for the search, the relaxations and the size correction", "known_error": "As it's run here, against 9 measured levels of interstitials (all in Si or Ge), this method was 0.13 eV off on average, or 12% of the gap (28% at worst), where guessing mid-gap is 26% off. Any that it didn't find in the gap (2) count as at its edge. That missed our pass mark, since it lacked over a fifth of the levels. It gave no value for 1 more. The tests of the method as it's run here weren't blind: the calculation, and our rules for which values count, were refined after results on those cases had been seen, though nothing was fitted to them."}, "values": {"host_band_gap_eV": 1.58, "stable_charges": [1, -1], "transition_levels": [{"charges": "+1/-1", "above_valence_band_eV": 0.25, "below_conduction_band_eV": 1.33}]}}, "DD-RSH-CAM": {"method": {"name": "DD-RSH-CAM supercell at one k-point, with the atoms relaxed from where r²SCAN+rVV10 left them after a search in PBEsol, and corrected for its size, with r²SCAN+rVV10's changes of energy in a larger supercell of 128 atoms at four k-points", "program": "Our DFT code, after the semilocal runs in VASP 6.6.1, with our own scripts for the search, the relaxations and the size correction", "known_error": "As it's run here, against 9 measured levels of interstitials (all in Si or Ge), this method was 0.23 eV off on average, or 20% of the gap (54% at worst), and mostly too high, where guessing mid-gap is 26% off. Any that it didn't find in the gap (2) count as at its edge. That missed our pass mark, since it lacked over a fifth of the levels. It gave no value for 1 more. The tests of the method as it's run here weren't blind: the calculation, and our rules for which values count, were refined after results on those cases had been seen, though nothing was fitted to them."}, "values": {"host_band_gap_eV": 1.96, "stable_charges": [1, -1], "transition_levels": [{"charges": "+1/-1", "above_valence_band_eV": 0.39, "below_conduction_band_eV": 1.57}]}}}, "agreement": "The functionals r²SCAN+rVV10, HSE06 and DD-RSH-CAM agree that this defect can turn positive (a donor level) or negative (an acceptor level), and that it is stable at a charge of +1 and −1. A level counts here however deep it is, and needn't dope the crystal. Further charges may be stable in r²SCAN+rVV10. The one level that can be compared is (+1/−1): r²SCAN+rVV10, HSE06 and DD-RSH-CAM put it 9%, 16% and 20% of the way up their gaps, and differ by 11% of the gap. These results aren't independent: the hybrids start from r²SCAN+rVV10's structures and spins, or from each other's, and try no other charge, and r²SCAN+rVV10 takes HSE06's band edges.", "formation_energy_from_the_elements_in_mid_gap": {"about": "The guest comes from its element at 0 K, and any atom that it replaces returns to its own, so no compound limits their chemical potentials. The Fermi level is in the middle of HSE06's gap, and each method has its own lowest charge there. The elements have r²SCAN's structures and magnetic orders in each method, but for weak moments and moves worth under 0.05 eV, and any change that r²SCAN found in a larger supercell is added in each. Unless it's noted otherwise, the r²SCAN and rev-vdW-DF2 values are VASP's, shifted by our DFT code's difference from it on single points in r²SCAN. The HSE06 value comes from the same code and supercells as its levels, with no dispersion forces. The rev-vdW-DF2 value comes from single points in VASP on r²SCAN's structures and spins, at each charge within 0.5 eV of the lowest in r²SCAN. HSE06's and rev-vdW-DF2's formation energies haven't been checked against measurements.", "r²SCAN+rVV10": {"program": "VASP, shifted towards our DFT code", "charge": -1, "energy_eV": -2.59}, "HSE06": {"program": "our DFT code", "charge": -1, "energy_eV": -2.08, "by_charge_with_fermi_level_at_valence_band_top_eV": {"+1": -1.79, "−1": -1.3}}, "rev-vdW-DF2": {"program": "VASP, shifted towards our DFT code", "charge": -1, "energy_eV": -2.37}, "agreement": {"on_the_sign": "they agree", "spread_eV": 0.51, "spread_as_percent_of_the_mean_size": 22}}, "explaining_quantities": {"about": "These are for the first supercell, and the charges that came out stable, except those whose energy is only an estimate. Each functional relaxes from the last one's structure, and stops once it's predicted to gain under 8 meV more (16 in r²SCAN, after its first step), so distances may be a few hundredths of an Å off its own minimum, or still the last one's. One k-point can split bonds that should be equal, by as much as 6% for a soft centre in a narrow gap, and so a splitting of that size doesn't show a real distortion. A guest's move off its site may be false too. Orbitals are Kohn–Sham ones at the supercell's one k-point, which misses the band edges, and count from that functional's own valence-band top with no correction for the cell's charge, so they aren't transition levels. The nearest atoms needn't all be bonded.", "host_band_edges_on_r²SCAN+rVV10's_structure_with_the_mean_potentials_aligned": {"r²SCAN+rVV10": {"valence_band_top_eV": 0.0, "conduction_band_bottom_eV": 1.18}, "HSE06": {"valence_band_top_eV": -0.25, "conduction_band_bottom_eV": 1.32}}, "host_static_permittivity_in_r²SCAN_principal_values": [10.4, 10.4, 10.4], "r²SCAN+rVV10": {"moments_and_shares": "within VASP's atomic spheres", "by_charge": {"+1": {"nearest_atoms_Å": {"Te": [2.1], "Cd": [2.26, 3.35, 3.35]}, "largest_move_of_a_host_atom_Å": 0.8, "the_cell's_moment_μB": 0, "highest_filled_orbital": {"eV": -0.18, "percent_on_the_guest": 0}, "lowest_empty_orbital": {"eV": 1.34, "percent_on_the_guest": 16}}, "-1": {"no_atom_moved_in_this_functional": true, "nearest_atoms_Å": {"Cd": [2.47, 2.47, 2.51, 2.53]}, "largest_move_of_a_host_atom_Å": 0.34, "the_cell's_moment_μB": 0, "highest_filled_orbital": {"eV": -0.03, "percent_on_the_guest": 0}, "lowest_empty_orbital": {"eV": 2.15, "percent_on_the_guest": 0}}}}, "HSE06": {"moments_and_shares": "Hirshfeld's and Voronoi's, in our DFT code", "by_charge": {"+1": {"nearest_atoms_Å": {"Te": [2.09], "Cd": [2.27, 3.35, 3.35]}, "largest_move_of_a_host_atom_Å": 0.82, "the_cell's_moment_μB": 0, "highest_filled_orbital": {"eV": -0.2, "percent_on_the_guest": 0}, "lowest_empty_orbital": {"eV": 1.94, "percent_on_the_guest": 14}}, "-1": {"no_atom_moved_in_this_functional": true, "nearest_atoms_Å": {"Cd": [2.47, 2.47, 2.51, 2.53]}, "largest_move_of_a_host_atom_Å": 0.34, "the_cell's_moment_μB": 0, "highest_filled_orbital": {"eV": -0.06, "percent_on_the_guest": 0}, "lowest_empty_orbital": {"eV": 2.6, "percent_on_the_guest": 0}}}}, "DD-RSH-CAM": {"moments_and_shares": "Hirshfeld's and Voronoi's, in our DFT code", "by_charge": {"+1": {"nearest_atoms_Å": {"Te": [2.04], "Cd": [2.24, 3.33, 3.33]}, "largest_move_of_a_host_atom_Å": 0.83, "the_cell's_moment_μB": 0, "highest_filled_orbital": {"eV": -0.2, "percent_on_the_guest": 0}, "lowest_empty_orbital": {"eV": 2.38, "percent_on_the_guest": 13}}, "-1": {"nearest_atoms_Å": {"Cd": [2.46, 2.46, 2.5, 2.52]}, "largest_move_of_a_host_atom_Å": 0.35, "the_cell's_moment_μB": 0, "highest_filled_orbital": {"eV": -0.07, "percent_on_the_guest": 0}, "lowest_empty_orbital": {"eV": 2.99, "percent_on_the_guest": 0}}}}}, "structure": {"host": {"relaxed_in": "r²SCAN+rVV10", "relaxed_by": "our DFT code", "cell": {"a": 6.517}, "sites": [["Cd", "4a", 0, 0, 0], ["Te", "4c", 0.25, 0.25, 0.25]], "starting_structure": "a measured one from the Crystallography Open Database"}, "defect_in_r²SCAN+rVV10": {"supercell_vectors_Å": [[9.775, 0.0, -9.775], [0.0, 9.775, -9.775], [9.775, 9.775, 0.0]], "the_16_nearest_atoms_from_the_guest_by_charge_Å": {"+1": [["Te", -1.48, -0.23, 1.48], ["Cd", 1.06, 1.69, -1.06], ["Cd", -2.77, -1.78, -0.62], ["Cd", 0.61, -1.77, 2.78], ["Te", 2.56, -0.1, -2.56], ["Te", 2.21, -3.18, 0.93], ["Te", -0.92, -3.19, -2.21], ["Te", 2.31, 3.12, 0.94], ["Te", -0.94, 3.12, -2.32], ["Cd", -2.61, 2.18, 2.61], ["Cd", 0.7, -1.68, -3.98], ["Cd", 3.98, -1.68, -0.7], ["Te", -4.2, -0.08, -2.31], ["Te", 2.31, -0.08, 4.2], ["Cd", 3.97, 1.5, 2.54], ["Cd", -2.55, 1.5, -3.97]], "-1": [["Cd", 1.43, 1.42, 1.43], ["Cd", -1.43, 1.41, -1.44], ["Cd", -1.44, -1.45, 1.44], ["Cd", 1.46, -1.47, -1.46], ["Te", 0.0, 3.36, -0.01], ["Te", 3.37, -0.03, -0.01], ["Te", -3.37, -0.03, 0.0], ["Te", 0.0, -0.03, 3.37], ["Te", 0.01, -0.03, -3.37], ["Te", 0.0, -3.38, 0.0], ["Cd", -1.64, 4.92, 1.64], ["Cd", -4.93, 1.63, 1.64], ["Cd", -1.64, 1.63, 4.93], ["Cd", 1.65, 4.92, -1.65], ["Cd", 1.65, 1.63, -4.93], ["Cd", 4.93, 1.63, -1.65]]}}}, "notes": {"on all the methods": ["Charges from +1 to −1 were calculated, in a supercell of 54 atoms whose images lie 13.8 Å apart. There, at one mean-value k-point, away from Γ, VASP relaxed 67 defect structures with PBEsol, and then, with r²SCAN+rVV10, the best at each charge that the defect held. A relaxation stops, often at its first step in the second functional, once it is predicted to gain under 4 meV more in the first or 8 meV in the second (16 after its first step), and that gain is counted. One that runs out of steps may have up to 50 meV left. The size correction (after Kumagai and Oba) uses a static permittivity of 10.4. Of the structures in PBEsol, 48 began from random places, at charges of +1 and −1, and five of these came to no usable end. An earlier best structure at each such charge was also relaxed further in PBEsol, towards a tolerance of 0.2 meV. Where PBEsol left other forms near the best there, the lowest few were relaxed in r²SCAN+rVV10 too. Last, six in PBEsol began from the best structure of a nearby charge. That stage found no clearly lower state that is counted. Since the first supercell's size can decide between close structures, three more of them, at a charge of +1, were relaxed in r²SCAN+rVV10 in a larger one too. No clearly lower state came of that.", "Only its likeliest places and some random ones were calculated, so a lower one may have been missed.", "A guest that takes a host atom's site, and leaves that atom between the others, can count as this defect too, but the search often misses such forms. The values aren't compared with those of the two as separate defects, which may cost less.", "Only the nearest neighbours are listed, so longer bonds may be left out.", "Every value leaves out spin–orbit coupling, which in r²SCAN+rVV10 narrows the host's gap by 0.26 eV (22%).", "The host was relaxed with its symmetry kept. On a coarser k-mesh that both codes took, VASP's gap with the supercell's PAW files differs from our DFT code's in HSE06 by −0.092 eV (−5.8%), and in DD-RSH-CAM by −0.060 eV (−3.1%). The conduction-band bottom is set by our DFT code's gap, so depths below it from VASP's cells would change by as much against VASP's own.", "DD-RSH-CAM's share of exact exchange comes from the electronic permittivity in r²SCAN, and wasn't made self-consistent. Fitted to the screening in the random-phase approximation on r²SCAN's bands, its inverse range is 1.14 Å⁻¹.", "The search can still miss a lower structure. In 91 settled defects of a random sample, twelve further random starting structures at each charge that they held lowered the least energy at some Fermi level by over 0.1 eV in 11, in r²SCAN's first supercell. The median of those falls was 0.4 eV (17% of the gap), and the largest 1.9 eV. Counting unstable charges too, 27 of 424 states fell by over 0.1 eV. This record's search had one more round than was tested there, and how often that still misses a structure wasn't measured.", "To scale any error here, 0.1 eV is 6.3% of this crystal's gap in HSE06. The tests and other runs of ours that the methods' notes cite mostly used earlier builds of the programs."], "on r²SCAN+rVV10": ["Aligned by the mean electrostatic potential, HSE06's valence-band top lies 0.25 eV below r²SCAN+rVV10's, and its conduction-band bottom 0.15 eV above r²SCAN+rVV10's, whose gap is 1.18 eV with the supercell's settings. Unless it is said below, a deep level stays put while those edges move, so its depth changes by that edge's shift.", "With r²SCAN+rVV10, VASP also relaxed the states that are stable or nearly so in a larger supercell, of 128 atoms whose images lie 18.4 Å apart, and corrected them likewise. That changed their energies by +0.24 eV at +1, +0.13 eV at 0 and −0.04 eV at −1. In that cell they and the perfect crystal were last relaxed with four k-points in place of one, which by itself changed their energies by up to 0.07 eV. The results include those changes, while the structures are the first cell's. Any other charge takes the change of the nearest one that was repeated. Counting from the valence-band top, the first cell alone gave (+1/−1) at 0.28 eV. A still larger cell might move (+1/−1) by up to as much again, either way.", "The level (+1/−1) takes more than one electron at once, but there the charge 0 lies 0.07 eV higher by a hydrogen-like estimate, so near that a negative U isn't shown.", "At a charge of −1, it has 4 Cd at 2.47 to 2.53 Å. At a charge of +1, it has 1 Te at 2.10 Å and 1 Cd at 2.26 Å, and one Te atom has moved 0.8 Å away from it.", "From its element at 0 K, whatever else that would form, it costs 3.29 eV less.", "F₂ is taken as no richer than at 1000 K and 1 bar, and all else is at 0 K. With the Fermi level less than 0.09 eV below the conduction-band bottom its energy is below zero, so it would form until it had pushed the Fermi level back.", "The chemical potentials rest on energies at 0 K in r²SCAN+rVV10, by our DFT code, of the elements, the host and any competing phases, each relaxed within its symmetry and searched for lower magnetic states in small cells. Those phases were picked from lists of known and predicted crystals by earlier calculations and learned potentials' estimates, so one may have been missed. Unmeasured cells that seem to be only the host with a little of the guest weren't counted."], "on HSE06": ["Our DFT code then relaxed the perfect cell and three of the defect's structures in HSE06, on the same lattice but without dispersion forces. The perfect cell's atoms hardly moved. The valence-band top is the perfect cell's highest level, moved by HSE06's step from its k-point to the true top, and the gap of 1.6 eV is HSE06's by our DFT code.", "At each structure's end our DFT code searched for a lower electronic state, with the net spin free. The atoms were held in that search, so it can miss a state that is lower only once they have moved. For the states that count it found none more than 0.03 eV lower.", "With r²SCAN+rVV10, VASP also relaxed the states that are stable or nearly so in a larger supercell, of 128 atoms whose images lie 18.4 Å apart, and corrected them likewise. That changed their energies by +0.24 eV at +1, +0.13 eV at 0 and −0.04 eV at −1. In that cell they and the perfect crystal were last relaxed with four k-points in place of one, which by itself changed their energies by up to 0.07 eV. HSE06 wasn't run in that cell, and its energies at those charges are given the same changes. A still larger cell might move a level by up to as much again, either way. Any other charge takes the change of the nearest one that was repeated.", "As the Fermi level rises through the gap, the defect's charge goes from +1 to −1. (+1/−1) lies 0.25 eV above the valence-band top and 1.33 eV below the conduction-band bottom. It takes more than one electron at once (negative U), and there the charge 0 lies 0.17 eV higher by a hydrogen-like estimate.", "Counting from the valence-band top, the study from r²SCAN+rVV10's energies, in the same gap, has (+1/−1) at 0.14 eV.", "At a charge of −1, it has 4 Cd at 2.47 to 2.53 Å. At a charge of +1, it has 1 Te at 2.09 Å and 1 Cd at 2.27 Å, and one Te atom has moved 0.8 Å away from it.", "The defect's own relaxation in HSE06 gained 0.01 eV at +1, 0.02 eV at 0 and 0.00 eV at −1."], "on DD-RSH-CAM": ["Our DFT code then relaxed the perfect cell and three of the defect's structures in DD-RSH-CAM, on the same lattice but without dispersion forces. The perfect cell's atoms hardly moved. The valence-band top is the perfect cell's highest level, moved by DD-RSH-CAM's step from its k-point to the true top, and the gap of 2.0 eV is DD-RSH-CAM's by our DFT code. DD-RSH-CAM's share of exact exchange falls from 100% at short range to 13% at long range, which is the inverse of the crystal's electronic permittivity, and is half way between at 0.4 Å.", "At each structure's end our DFT code searched for a lower electronic state, with the net spin free. The atoms were held in that search, so it can miss a state that is lower only once they have moved. For the states that count it found none more than 0.03 eV lower.", "With r²SCAN+rVV10, VASP also relaxed the states that are stable or nearly so in a larger supercell, of 128 atoms whose images lie 18.4 Å apart, and corrected them likewise. That changed their energies by +0.24 eV at +1, +0.13 eV at 0 and −0.04 eV at −1. In that cell they and the perfect crystal were last relaxed with four k-points in place of one, which by itself changed their energies by up to 0.07 eV. DD-RSH-CAM wasn't run in that cell, and its energies at those charges are given the same changes. A still larger cell might move a level by up to as much again, either way. Any other charge takes the change of the nearest one that was repeated.", "As the Fermi level rises through the gap, the defect's charge goes from +1 to −1. (+1/−1) lies 0.39 eV above the valence-band top and 1.57 eV below the conduction-band bottom. It takes more than one electron at once (negative U), and there the charge 0 lies 0.32 eV higher by a hydrogen-like estimate.", "Counting from the valence-band top, the study from r²SCAN+rVV10's energies, in HSE06's gap of 1.6 eV, has (+1/−1) at 0.14 eV. That puts (+1/−1) 1.43 eV below HSE06's conduction-band bottom.", "At a charge of −1, it has 4 Cd at 2.46 to 2.52 Å. At a charge of +1, it has 1 Te at 2.04 Å and 1 Cd at 2.24 Å, and one Te atom has moved 0.8 Å away from it, and two Te have formed a bond of 3.27 Å.", "The defect's own relaxation in DD-RSH-CAM gained 0.04 eV at +1, 0.04 eV at 0 and 0.01 eV at −1."]}, "run_times": ["HSE06 single point, with a search for lower states, in our DFT code (54 atoms): 723 s on 8 vCPUs (AMD EPYC).", "HSE06 relaxation, with a search for lower states, in our DFT code, 4 runs (54 to 55 atoms): 1,142 to 2,245 s each on 8 vCPUs (Intel Xeon).", "HSE06 band edges of the host in our DFT code (2 atoms): 12 s on 16 vCPUs (AMD EPYC).", "DD-RSH-CAM single point, with a search for lower states, in our DFT code (54 atoms): 1,847 s on 8 vCPUs (Intel Xeon).", "DD-RSH-CAM relaxation, with a search for lower states, in our DFT code, 4 runs (54 to 55 atoms): 514 to 7,935 s each on 8 vCPUs (AMD EPYC, Intel Xeon).", "DD-RSH-CAM band edges of the host in our DFT code (2 atoms): 17 s on 16 vCPUs (AMD EPYC).", "HSE06 single point of a reference in our DFT code (2 atoms): 5 s on 8 vCPUs (AMD EPYC).", "r²SCAN+rVV10 single point, with a search for lower states, in our DFT code, 3 runs (54 to 55 atoms): 86 to 347 s each on 8 vCPUs (AMD EPYC, Intel Xeon).", "r²SCAN+rVV10 single point of a reference in our DFT code (2 atoms): 4 s on 8 vCPUs (AMD EPYC)."]}